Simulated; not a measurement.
{"material": "amorphous Si₉₅P₅ oxide", "nominal_atomic_percent": {"O": 66.94, "P": 1.65, "Si": 31.4}, "how_its_cells_were_made": "The learned potential PET-MAD-S 1.6 cooled 6 melts of about 100 atoms (starting temperature 4200 to 4500 K) at 93 to 99 K/ps, with its pressure corrected to DFT's, to 45% of their starting temperature, and then to 300 K in a few ps. VASP, in r²SCAN+rVV10 without spin, then relaxed each glass's atoms and volume at 0 K. Springs kept the hot anions from pairing. So fast a quench leaves more disorder than a real glass has, and the composition may really crystallise or unmix.", "cell": "Number 6 of 6. One cell's values scatter about the glass's.", "atoms_in_the_cell": {"O": 67, "P": 2, "Si": 31}, "structure": {"method": "A learned potential's quench, last relaxed in r²SCAN+rVV10 by our DFT code.", "cubic_cell_side_angstrom": 11.406, "positions_angstrom": {"O": [[9.47, 2.0, 7.19], [10.68, 7.12, 6.24], [3.21, 7.05, 8.99], [3.65, 11.32, 10.11], [2.81, 2.0, 7.9], [3.45, 5.86, 4.47], [5.84, 11.36, 1.28], [4.52, 2.88, 0.71], [11.04, 8.38, 10.96], [8.37, 4.9, 0.94], [10.23, 9.88, 8.88], [6.24, 5.59, 5.49], [10.52, 8.79, 4.21], [0.15, 0.34, 7.2], [3.18, 4.97, 11.16], [1.05, 9.69, 2.78], [10.66, 10.86, 11.23], [5.3, 7.61, 4.48], [6.28, 11.11, 10.11], [7.16, 2.21, 8.46], [1.53, 8.02, 4.6], [5.76, 7.34, 9.53], [5.76, 5.2, 0.37], [8.32, 0.28, 0.49], [4.3, 6.99, 2.21], [11.32, 7.03, 8.74], [9.25, 9.31, 6.5], [8.36, 7.24, 5.14], [5.24, 11.02, 3.84], [1.06, 2.74, 9.79], [10.29, 4.03, 10.54], [4.72, 2.03, 3.27], [7.91, 8.76, 8.81], [3.81, 9.73, 2.15], [2.61, 10.91, 7.02], [0.78, 6.08, 11.02], [6.33, 7.95, 6.84], [9.47, 6.38, 10.49], [3.91, 1.21, 5.58], [7.73, 6.29, 7.72], [0.8, 9.03, 7.29], [0.51, 3.01, 7.26], [6.76, 2.08, 11.06], [1.61, 2.89, 4.12], [0.11, 1.15, 2.76], [1.33, 10.03, 9.81], [8.15, 11.21, 7.84], [3.53, 8.81, 10.82], [10.95, 1.81, 5.1], [6.82, 6.4, 2.5], [2.48, 4.53, 8.34], [6.22, 8.94, 2.4], [4.92, 0.48, 7.89], [4.22, 6.09, 6.86], [9.32, 1.24, 9.68], [4.72, 9.43, 8.66], [1.69, 6.53, 6.92], [3.89, 4.39, 2.57], [6.45, 3.75, 2.39], [5.2, 3.7, 9.72], [0.78, 10.42, 5.1], [10.66, 1.89, 0.36], [7.78, 4.29, 9.9], [1.95, 5.93, 1.99], [1.0, 3.79, 0.77], [2.72, 0.29, 3.35], [2.08, 10.83, 0.73]], "P": [[0.67, 9.13, 4.19], [0.51, 1.96, 3.89]], "Si": [[11.0, 6.91, 10.31], [5.68, 7.49, 2.9], [6.88, 5.08, 1.55], [4.6, 4.21, 11.17], [1.76, 5.21, 0.55], [2.65, 10.22, 10.75], [4.13, 0.78, 4.05], [7.22, 6.69, 6.18], [1.73, 3.1, 8.35], [2.91, 6.0, 7.79], [11.17, 9.78, 10.19], [9.68, 8.12, 5.49], [0.07, 3.07, 11.06], [8.96, 4.88, 10.83], [4.95, 10.94, 9.2], [4.91, 3.21, 2.26], [8.5, 1.31, 8.29], [1.09, 10.5, 6.72], [4.74, 6.3, 5.34], [3.56, 0.82, 7.1], [6.89, 7.59, 8.36], [5.33, 10.28, 2.39], [0.44, 7.45, 7.29], [2.39, 10.51, 2.28], [10.99, 1.8, 6.74], [8.88, 9.78, 8.01], [6.72, 3.08, 9.76], [4.3, 8.11, 9.53], [3.33, 5.85, 2.84], [6.77, 0.5, 0.05], [9.71, 0.73, 11.18]]}}, "density": {"method": "The volume that VASP's r²SCAN+rVV10 gave after the learned potential's quench.", "known_error": "It was 4% from the measured density (root mean square) in 45 oxide glasses and dense films.", "g_per_cm3": 2.24}, "thermal_conductivity": {"method": "Calculated by the harmonic theory of Allen and Feldman, in r²SCAN+rVV10 without spin, by our plane-wave PAW DFT code. That relaxed the cell's atoms again at its volume, to 0.003 eV/Å, and found its force constants by perturbation theory, at 500 eV and Γ. They were interpolated to 4×4×4 wavevectors, with the long-ranged forces of the Born charges. A mode's diffusivity sums its couplings to the others by the heat flux, and we gave that sum's delta function a Gaussian's standard deviation of 1.5 meV, which is four spacings of the lower half of the modes. The modes have Bose–Einstein statistics, and the structure is frozen at every temperature. Anharmonicity, the long free paths of sound waves, any electrons' heat and a film's interfaces are left out.", "known_error": "It usually reads low, and it failed its check on films. For about 55 bulk oxide glasses at room temperature, it gave a median 0.8 of the measured value, and 0.65 to 1.1 for eight in ten. About a quarter of those were measured as diffusivities, which we multiplied by our own heat capacities. For 19 oxide and nitride films the median was 0.8 too, but that range was 0.5 to 1.6, and it predicted the changes between one laboratory's films no better than assuming none. In–Zn and In–Ga–Zn oxides read 0.45 to 0.75, and no oxide of Hf or Zr could be checked. Other temperatures are nearly unchecked, and the cold values can be much lower still, as Si₃N₄'s was at 100 K.", "at_300_k_w_per_m_k": 0.834, "along_x_y_and_z_at_300_k_w_per_m_k": [0.947, 0.816, 0.737], "by_temperature_w_per_m_k": {"100 K": 0.411, "150 K": 0.572, "200 K": 0.686, "250 K": 0.77, "300 K": 0.834, "400 K": 0.922, "500 K": 0.977, "600 K": 1.01}}, "dielectric_response": {"method": "Perturbation theory in r²SCAN+rVV10 by our DFT code, on a shifted 2×2×2 mesh, with the ions' part from the harmonic modes at Γ. One soft mode can dominate that part in a cell.", "known_error": "These weren't themselves checked against measurements. In 356 oxide cells both constants were a median 2% above those of a method in VASP, whose static constant erred by about 25% against measured oxides. That one was 1.6 to 1.8 times too high for five of nine films with much La or Zr, and only 0.4 to 0.6 of the four highest measured constants, those of Nb₂O₅, SrTa₂O₆, LaLuO₃ and a bismuth borate.", "electronic_dielectric_constant": 2.15, "static_dielectric_constant": 3.83, "mean_born_charges_e": {"O": -1.55, "P": 2.82, "Si": 3.16}}, "run_times": ["r²SCAN+rVV10 relaxation, perturbation theory with a field and Allen–Feldman sums in our DFT code (100 atoms): 341 s on 16 vCPUs (AMD EPYC)."]}